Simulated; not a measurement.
{"step": "Si–H + H in a bond of the channel → bare Si + H₂, in a cell of charge +1", "site": "a dangling bond on Si, backed by two Si and one Ge (a centre of the Pb family)", "place": "0.9 Å into the Si₀.₇₅Ge₀.₂₅ from interface 1, strained Si₀.₇₅Ge₀.₂₅(001) under SiO₂", "stack": "SiO₂ on strained Si₀.₇₅Ge₀.₂₅(001)", "series": ["H that takes the H off one passivated site (at H106, a dangling bond on Si, backed by two Si and one Ge (a centre of the Pb family)) in a stack of SiO₂ on strained Si₀.₇₅Ge₀.₂₅(001), by that H", "the step X–H + H in a bond of the channel → bare X + H₂, in a cell of charge +1 (X is the site's own atom), at the dangling bonds in a stack of SiO₂ on strained Si₀.₇₅Ge₀.₂₅(001)", "X–H + H in a bond of the channel → bare X + H₂, in a cell of charge +1 (X is the site's own atom), at the dangling bond that H106 leaves in a stack of SiO₂ on Si(001) (model 3), and in stacks of the same bonding, by the channel's share of Ge"], "model": "The clean cell has 208 atoms and is 10.9 × 10.9 Å in the plane. It repeats 18 Å of Si₀.₇₅Ge₀.₂₅ and 12 Å of amorphous SiO₂, with no vacuum. In the plane the Si₀.₇₅Ge₀.₂₅ has r²SCAN's lattice constant of Si (a = 5.444 Å). The alloy is ordered, but its atoms that bond to the film's anions are all Si, and so are those that bear H. Its band edges are those of a 16-atom cell of another order, which in r²SCAN lay within 0.06 eV (about 10% of the gap) of the mean of six random 64-atom ones. The film is one small, fully bonded network of about 2.2 g/cm³, which stands in for the glass. The channel's atoms with one, two and three bonds to O number 2, 5 and 2 at interface 1, and 2, 5 and 0 at interface 2. The cell has the bonds of a model of SiO₂ on Si(001). That is one of 48 networks that were annealed by switching bonds under a model of springs, with six H atoms on chosen sorts of site. The learned potential PET-MAD relaxed the lowest, and r²SCAN chose among eight for a low energy, a clean gap, a small field in the channel and a usual density. The cell was aged until 47 anneals and pushes with PET-MAD proposed nothing that r²SCAN put 0.01 eV lower. r²SCAN then relaxed its atoms and its period. A real interface has many local structures, and this is only one. The disorder of so small a cell leaves a built-in field of about 0.5 V/nm in the film, in HSE06, which shifts its levels with depth. The alloy's order has two planes of pure Si and two of half Ge in turn, which a trend with depth will follow. The three planes beside interface 2 have no Ge.", "method": "Plane-wave PAW DFT in our DFT code, with waves that fade out about a cutoff of 510 eV and end at 561, the one k-point (¼, ¼, ¼) and 0.01 eV of Gaussian smearing. A model of springs sketched routes for this step, with its possible partners and the sides from which they meet. A learned potential followed those, and proposed 4 routes. The meta-GGA r²SCAN took a single point at each one's top, and relaxed the ends of each, with all atoms free in a fixed lattice. It ran a climbing-image nudged elastic band of five inner images on 3 of them, and the one with about the lowest top is given, with a preference for the named bonds and for low ends. The screened hybrid HSE06 then relaxed that route's ends and band again. The values in the double range-separated hybrid HISS are single points on HSE06's structures. A charge's periodic images are removed by this study's own solution of Komsa and Pasquarello's model for layered dielectrics. A band edge is the bulk's in the same functional, lined up by the potential in its layer. Every functional's start, top and end were solved with a search for lower electronic states. This is one step at one site of one model, and another mechanism can be lower. The energies have no vibrations, tunnelling or temperature.", "known_errors": "Against 10 measured activation energies of H₂'s reaction with dangling bonds and of the H's loss, with zero-point terms, HSE06 was 0.35 eV off on average (16% of their size). That missed our marks, but beat predicting no change between like cases. The others' mean misses were: HISS 0.36 eV (17%), r²SCAN 0.39 eV (18%). At the Si and Ge of a channel, its barriers counted from H₂ in the gas were on average 0.33 eV too low (21%), and its energies to free an H atom 0.48 eV too high (18%). Some of the measured barriers count from H₂ dissolved in the oxide, which could move that first error by 0.1 eV (6%) either way. Those are all in Si, SiGe, SiC or SiO₂, and no other material's, passivant's or step's energy was checked. In 162 cases drawn at random, a wider search from another seed found a top over 0.1 eV lower in r²SCAN for 11, by up to 1.05 eV (65% of its barrier). In 124 cases, VASP's r²SCAN barrier on the same structures differed by 0.01 eV on average (0.9%). A site alone was relaxed once from the clean stack's structure, with no search for lower forms. ", "notes": ["In r²SCAN another route's start, with the reactants placed otherwise, lies 0.32 eV under this one's, so the barrier from there is that much higher.", "In r²SCAN the end is lower with more unpaired spins than the path had, and has that state's energy, without a relaxation of its own."], "conventions": "The reaction energy is the end's less the start's. Each is this route's own local minimum, with the reactants or the products side by side, and their lowest form can lie well under it. Atoms keep their numbers in the clean stack, but for added ones and the site's own H, which follow those, and z runs across the layers. Each near atom is given in one periodic image, so a bond may cross the cell's edge. An IAO charge is an atom's charge in our DFT code's intrinsic atomic orbitals. This thin cell's gap is wider than the bulk's, so it can hold a carrier on atoms that it would leave in a thick layer.", "bonds_in_HSE06": {"broken": ["Ge93–H210", "Si100–H209", "Si100–H210"], "formed": ["Ge93–Si100", "H209–H210"]}, "barrier_eV": {"HSE06": 0.9, "HISS": 1.03, "r²SCAN": 0.9}, "reverse_barrier_eV": {"HSE06": 0.61, "HISS": 0.62, "r²SCAN": 0.78}, "reaction_energy_eV": {"HSE06": 0.29, "HISS": 0.41, "r²SCAN": 0.12}, "eV over the neutral dangling bond alone, H₂ in the gas and a hole at the valence edge of Si₀.₇₅Ge₀.₂₅": {"start": {"HSE06": -0.03, "HISS": -0.25, "r²SCAN": 0.21}, "top": {"HSE06": 0.87, "HISS": 0.79, "r²SCAN": 1.11}, "end": {"HSE06": 0.26, "HISS": 0.16, "r²SCAN": 0.34}}, "agreement_of_the_functionals": {"spread_of_the_barrier": "0.13 eV, or 14% of HSE06's barrier", "all_give_the_reaction_energy_one_sign": true}, "paths": {"HSE06": {"distance_along_it_angstrom": [0.0, 0.65, 1.51, 2.62, 3.44, 4.27, 5.64], "uncorrected_energy_eV": [0.0, 0.12, 0.89, 0.31, 0.31, 0.29, 0.3], "lengths_angstrom": {"Si82–H210": [3.14, 2.85, 2.9, 3.48, 4.04, 4.73, 5.62], "Ge93–Si100": [3.22, 3.02, 2.55, 2.38, 2.36, 2.35, 2.35], "Ge93–H210": [1.7, 1.7, 2.0, 3.02, 3.45, 3.97, 4.79], "Si100–H209": [1.48, 1.48, 1.58, 1.97, 2.42, 2.77, 2.81], "Si100–H210": [1.59, 1.59, 1.6, 2.0, 2.4, 2.85, 3.23], "H209–H210": [2.35, 2.08, 1.16, 0.78, 0.75, 0.75, 0.75]}}, "r²SCAN": {"distance_along_it_angstrom": [0.0, 1.38, 2.36, 3.38, 4.23, 5.2, 6.33], "uncorrected_energy_eV": [0.0, 0.89, 0.38, 0.27, 0.21, 0.21, 0.18], "lengths_angstrom": {"Si82–H210": [3.12, 2.91, 3.49, 4.09, 4.8, 5.47, 5.98], "Ge93–Si100": [3.23, 2.54, 2.36, 2.35, 2.34, 2.34, 2.34], "Ge93–H210": [1.7, 2.01, 2.93, 3.54, 4.06, 4.62, 5.03], "Si100–H209": [1.49, 1.58, 2.03, 2.59, 2.85, 2.81, 3.02], "Si100–H210": [1.59, 1.61, 2.08, 2.59, 3.0, 3.21, 3.34], "H209–H210": [2.37, 1.15, 0.77, 0.75, 0.74, 0.75, 0.74]}}}, "hydrogen's_vibrations_in_r²SCAN": {"moving_atoms_with_all_others_held": ["H209", "H210"], "harmonic_modes_per_cm": {"start": [316, 573, 611, 717, 1855, 2170], "top": ["1031i", 430, 575, 752, 1681, 1835], "end": [146, 183, 239, 362, 424, 4375]}, "zero_point_energy_to_add_eV": {"barrier": {"H": -0.06, "D": -0.042}, "reverse_barrier": {"H": -0.028, "D": -0.02}, "reaction_energy": {"H": -0.032, "D": -0.023}}}, "rates": {"about": "Estimates as (kT/h) exp(−barrier/kT), with any zero-point term above, and with no entropy or tunnelling. They are for atoms that already lie as at that end, so the supply of a reactant isn't in them. A barrier under 0.15 eV has none, nor has a path with no top between its ends, or an end that is held or that lies over a dip. The isotope ratio is from the harmonic partition functions of the modes above. An error of 0.1 eV is a factor of 18 at 125 °C, and of 6 at 400 °C.", "forward at 125 °C": {"log10_per_second": {"HSE06": 2.3, "HISS": 0.6, "r²SCAN": 2.3}, "spread_in_decades": 1.7, "rate_over_that_with_D_for_every_moving_H": 2.0}, "forward at 400 °C": {"log10_per_second": {"HSE06": 6.9, "HISS": 5.9, "r²SCAN": 6.9}, "spread_in_decades": 1.0, "rate_over_that_with_D_for_every_moving_H": 1.6}, "reverse at 125 °C": {"log10_per_second": {"HSE06": 5.6, "HISS": 5.4, "r²SCAN": 3.4}, "spread_in_decades": 2.2, "rate_over_that_with_D_for_every_moving_H": 2.6}, "reverse at 400 °C": {"log10_per_second": {"HSE06": 8.8, "HISS": 8.7, "r²SCAN": 7.5}, "spread_in_decades": 1.3, "rate_over_that_with_D_for_every_moving_H": 2.2}}, "electrons_in_HSE06": {"gap of Si₀.₇₅Ge₀.₂₅, eV": 0.91, "start": {"iao_charges": {"H209": -0.05, "H210": -0.1, "Si100": 0.25, "Si82": -0.01, "Ge93": 0.06}, "localised orbitals over the valence edge of Si₀.₇₅Ge₀.₂₅": [{"eV": 0.86, "spin": "both", "filling": 0.0, "largest_shares": {"Ge93": 0.2, "Si100": 0.11, "H210": 0.1, "Si87": 0.03}}]}, "top": {"iao_charges": {"H209": 0.03, "H210": 0.14, "Si100": 0.1, "Si82": -0.01, "Ge93": -0.15}}, "end": {"iao_charges": {"H209": -0.03, "H210": 0.04, "Si100": 0.18, "Si82": 0.01, "Ge93": -0.18}, "localised orbitals over the valence edge of Si₀.₇₅Ge₀.₂₅": [{"eV": 0.18, "spin": "both", "filling": 0.0, "largest_shares": {"Si100": 0.42}}]}}, "ends_in_HSE06": {"start": [{"atom": "H209", "bonds_angstrom": {"Si100": 1.484}}, {"atom": "H210", "bonds_angstrom": {"Si100": 1.592, "Ge93": 1.704}, "bond_angles_degrees": [155.1]}, {"atom": "Si100", "bonds_angstrom": {"H209": 1.484, "H210": 1.592, "Si92": 2.287, "Si105": 2.319}, "bond_angles_degrees": [84.8, 99.4, 113.6, 114.8, 115.8, 121.4]}, {"atom": "Si82", "bonds_angstrom": {"Ge93": 2.37, "Si90": 2.378, "Si77": 2.38, "Si74": 2.394}, "bond_angles_degrees": [99.5, 105.6, 108.9, 110.6, 110.6, 119.7]}, {"atom": "Ge93", "bonds_angstrom": {"H210": 1.704, "Si82": 2.37, "Si87": 2.396, "Si101": 2.402}, "bond_angles_degrees": [99.7, 100.0, 107.5, 109.6, 113.8, 124.3]}], "end": [{"atom": "H209", "bonds_angstrom": {"H210": 0.747}}, {"atom": "H210", "bonds_angstrom": {"H209": 0.747}}, {"atom": "Si100", "bonds_angstrom": {"Si92": 2.281, "Si105": 2.29, "Ge93": 2.347}, "bond_angles_degrees": [106.3, 123.0, 123.1]}, {"atom": "Si82", "bonds_angstrom": {"Si77": 2.375, "Si90": 2.382, "Si74": 2.388, "Ge93": 2.392}, "bond_angles_degrees": [104.8, 106.7, 108.0, 109.2, 109.2, 118.3]}, {"atom": "Ge93", "bonds_angstrom": {"Si100": 2.347, "Si82": 2.392, "Si101": 2.413, "Si87": 2.439}, "bond_angles_degrees": [99.1, 103.2, 104.8, 108.8, 118.4, 120.3]}]}, "near_atoms_in_HSE06_angstrom": {"start": {"H210": [0.74, -0.58, -0.23], "H209": [-1.31, -0.64, 0.92], "Si100": [-0.38, -1.6, 0.26], "Ge93": [1.74, 0.19, -1.37], "Si82": [0.09, 1.41, -2.57], "O108": [-1.71, 2.57, 0.37], "O107": [-2.96, 0.82, -0.74], "O174": [1.79, -1.08, 2.36], "Si105": [1.27, -2.46, 1.63], "Si90": [-1.03, 2.94, -1.13], "Si92": [-1.29, -2.84, -1.44], "Si101": [3.36, 1.19, 0.09], "O171": [2.78, 2.0, 1.36], "Si97": [-3.22, 1.95, 0.39], "O172": [0.61, 0.76, 3.96], "Si74": [-1.19, -0.05, -3.97], "Si87": [2.87, -1.45, -2.7], "Si135": [1.59, -0.51, 3.88], "O197": [-3.72, 1.19, 1.72], "O144": [4.35, -0.01, 0.58], "O200": [0.82, -3.49, 2.8], "O190": [-2.95, -3.72, 1.34], "Si99": [-2.26, -4.4, 0.04], "Si77": [1.51, 2.75, -3.94], "O206": [0.91, -1.72, 4.73], "O192": [-3.32, -0.13, 3.91], "Si94": [4.38, 2.64, -1.41], "Si138": [-3.99, 1.22, 3.31], "Si81": [-2.49, 4.0, -2.68], "O204": [-3.85, -2.76, 3.57], "Si134": [-3.98, -1.48, 4.54]}, "top, those over 0.1 Å from the start": {"H210": [0.0, 0.0, 0.0], "H209": [-0.83, -0.47, 0.66], "Si100": [0.0, -1.6, -0.05], "Ge93": [1.58, 0.03, -1.22], "Si105": [1.41, -2.41, 1.6], "O200": [0.77, -3.4, 2.72]}, "end, those over 0.1 Å from the start": {"H210": [-1.39, -0.71, 2.45], "H209": [-1.41, -1.35, 2.06], "Si100": [0.21, -1.58, -0.23], "Ge93": [1.6, 0.03, -1.22], "O107": [-2.92, 0.74, -0.68], "Si105": [1.34, -2.37, 1.6], "O200": [0.73, -3.39, 2.71]}}, "other_routes_in_r²SCAN": ["Its top lies 0.07 eV over the given one's.", "Its top lies 0.10 eV over the given one's."], "run_times": ["r²SCAN relaxation in our DFT code (208 atoms): 37 s on 16 vCPUs (AMD EPYC).", "r²SCAN single point with a search for lower states in our DFT code, 5 runs (207 to 209 atoms): 97 to 421 s each on 16 vCPUs (AMD EPYC, Intel Xeon).", "sketches of the reaction's routes from a model of springs: 3 s on 2 vCPUs (AMD EPYC).", "searches for saddles and their ends with a learned potential, and not DFT (209 atoms): 106 s on one shared H100.", "r²SCAN single point in our DFT code, 4 runs (209 atoms): 27 to 49 s each on 16 vCPUs (AMD EPYC, Intel Xeon).", "r²SCAN relaxation of a reaction's end in our DFT code, 9 runs (207 to 209 atoms): 51 to 155 s each on 16 vCPUs (AMD EPYC, Intel Xeon).", "r²SCAN elastic band in our DFT code, 3 runs (209 atoms): 453 to 815 s each on 16 vCPUs (AMD EPYC, Intel Xeon).", "HSE06 relaxation in our DFT code (208 atoms): 221 s on 16 vCPUs (AMD EPYC).", "HSE06 single point with a search for lower states in our DFT code, 2 runs (207 to 208 atoms): 31 to 34 s each on one H100.", "HSE06 relaxation of a reaction's end in our DFT code, 3 runs (207 to 209 atoms): 11 to 22 s each on one H200.", "HSE06 elastic band in our DFT code (209 atoms): 72 s on one H200.", "HSE06 single point with a search for lower states in our DFT code, 3 runs (209 atoms): 26 to 28 s each on one H200.", "HISS single point with a search for lower states in our DFT code, 5 runs (207 to 209 atoms): 41 to 58 s each on one H200.", "r²SCAN displacements of hydrogen in our DFT code, 3 runs (209 atoms): 189 to 276 s each on 16 vCPUs (AMD EPYC, Intel Xeon)."]}